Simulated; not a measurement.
{"formula": "Rb(NH3)2I", "space_group": "C2/c", "property": "effective masses", "method": {"name": "r²SCAN+rVV10 without spin–orbit coupling or phonons, as the bare bands' conductivity masses, averaged over each edge's carriers at 300 K", "program": "The DFT code and BoltzTraP2 26.3.1", "known_error": "We have no test on bands as narrow as its holes', whose masses depend strongly on the functional, and whose real carriers often hop as small polarons, while in our tests the electrons' masses of 12 semiconductors were 8% off HSE06's."}, "notes": ["A carrier's mass is the harmonic mean over directions.", "The distance to the next band is the least at one k-point, among the states within 0.1 eV of the edge.", "Spin–orbit coupling on its heavy atoms can change the masses markedly.", "Coordinates of k are in the reciprocal axes of the conventional cell.", "The remaining notes are on the crystal's structure and ground state.", "The gap in r²SCAN+rVV10 is typically 20 to 30% too narrow, by our tests.", "With spin–orbit coupling a gap in r²SCAN+rVV10 is usually too narrow, so it needn't be nearer the real one than the gap without."], "structure": {"cell": {"a": 6.649, "b": 14.97, "c": 7.118, "beta": 121.79}, "sites": [["Rb", "4e", 0, 0.0027, 0.25], ["N", "8f", 0.1895, 0.1488, 0.604], ["H", "8f", 0.0672, 0.1975, 0.5672], ["H", "8f", 0.2249, 0.3347, 0.4748], ["H", "8f", 0.1902, 0.3447, 0.231], ["I", "4e", 0, 0.6212, 0.25]], "relaxed_in": "r²SCAN+rVV10", "starting_structure": "a calculated one from the Alexandria database"}, "values": {"electron_mass_mₑ": 0.4, "electron_masses_by_direction_mₑ": {"at 2° from c": 0.36, "along b": 0.41, "at 2° from the normal to the bc plane": 0.43}, "electron_mass_within_layers_mₑ": 0.39, "electron_density_of_states_mass_mₑ": 0.39, "effective_density_of_conduction_states_at_300_K_per_cm3": 6.1e+18, "conduction_bottom_at": "Γ", "distance_to_the_next_conduction_band_eV": 1.81, "hole_mass_mₑ": 4.8, "hole_masses_by_direction_mₑ": {"along b": 2.3, "at 7° from the normal to the ab plane": 7.5, "at 7° from a": 16}, "hole_mass_within_layers_mₑ": 10, "hole_density_of_states_mass_mₑ": 8.2, "effective_density_of_valence_states_at_300_K_per_cm3": 5.9e+20, "valence_top_at": "near k = (0.21, 0, −0.06)", "distance_to_the_next_valence_band_eV": 0.02}, "ground_state": {"method": "r²SCAN+rVV10", "program": "dft", "energy_above_hull_meV_per_atom": 10, "magnetic_order": "none"}, "notes_on_the_results": {"notes": ["The valence band comes within 0.02 eV of its top at Γ too."]}, "run_times": {"this_property": ["r²SCAN+rVV10 single point with band energies, 5 runs (20 atoms, 40 k-points): from 8 s (bands at 77 k-points) to 18 s (bands at 320 k-points) on 16 vCPUs (Intel Xeon), summing to 70 s.", "r²SCAN+rVV10 single point with band energies (20 atoms, 40 k-points, bands at 1 k-point): 10 s on 4 vCPUs (Intel Xeon).", "BoltzTraP2, band interpolation and Boltzmann transport (20 atoms, 7 bands, 507 irreducible k-points): 8 s on 4 vCPUs (AMD EPYC).", "Together these used 20 vCPU-minutes."]}}